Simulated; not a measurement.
{"formula": "Li2In", "space_group": "Cmcm", "property": "electron–phonon coupling and superconductivity", "method": {"name": "Harmonic phonons and their coupling to the electrons by linear response in r²SCAN, without spin–orbit coupling, and then the isotropic Eliashberg equations, with an assumed μ* of 0.13, the conventional value (arXiv:cond-mat/9604124), which we take at the phonons' root mean square energy", "program": "dft", "known_error": "In our tests on 39 superconductors it gave 0.3 to 5.5 times the measured transition temperature, and typically 1.3 times, on 20 its λ was typically 1.5 times the value inferred from experiment, and a few metals that hardly superconduct, or don't, got transitions of up to 12 K."}, "notes": ["The mesh of phonons stands for a supercell 14 Å wide. The electrons' smearing of 0.4 eV, with which the phonons were calculated, can hide a weak charge-density wave. For the sums over the Fermi surface, the phonons and their coupling were interpolated onto a much denser mesh.", "A transition temperature of zero means that none was found down to 0.1 K.", "Our own script gets the gap at 0 K, which is Δ and not 2Δ, from the isotropic transition by Mitrović's fit, the coherence length from that gap, and the penetration depth from λ and the plasma energy, as means over directions for a crystal without defects."], "caution": "Some of these results are doubtful; see the notes after them.", "values": {"electron_phonon_coupling_lambda": 0.39, "lambda_by_the_element_that_moves": {"Li": 0.15, "In": 0.24}, "three_lowest_branches_share_of_lambda_percent": 42, "most_strongly_coupled_share_of_the_zone_that_gives_half_of_lambda_percent": 45, "superconducting_temperature_K": 0.19, "superconducting_temperature_at_other_mu_star_K": {"0.10": 0.47, "0.16": 0}, "superconducting_temperature_anisotropic_K": 0.2, "superconducting_temperature_by_mcmillans_formula_K": 0.25, "superconducting_temperature_by_allen_and_dynes_formula_K": 0.25, "superconducting_gap_meV": 0.029, "london_penetration_depth_nm": 43, "coherence_length_nm": 4700, "sommerfeld_coefficient_with_phonon_enhancement_mJ_per_K2_per_mol_of_formula_units": 2.5, "states_of_both_spins_at_fermi_level_per_eV_per_atom": 0.25, "plasma_energy_eV": 5.4, "root_mean_square_fermi_speed_1e6_m_per_s": 0.91, "coupling_weighted_logarithmic_mean_phonon_energy_meV": 14, "coupling_weighted_root_mean_square_phonon_energy_meV": 22, "lambda_times_mean_square_phonon_energy_meV2": 190, "phonon_energy_below_which_half_of_lambda_lies_meV": 13, "highest_phonon_energy_meV": 45}, "structure": {"cell": {"a": 4.736, "b": 9.968, "c": 4.724}, "sites": [["Li", "4c", 0, 0.0895, 0.25], ["Li", "4c", 0, 0.7422, 0.25], ["In", "4c", 0, 0.4132, 0.25]], "relaxed_in": "r²SCAN", "starting_structure": "a calculated one from the Materials Project"}, "ground_state": {"method": "r²SCAN", "program": "dft", "energy_above_hull_meV_per_atom": 0, "magnetic_order": "none"}, "notes_on_the_results": {"notes": ["The anisotropic transition temperature is from equations that let the gap vary over the Fermi surface, and follow the density of states away from the Fermi level. At a quarter of that temperature, the middle 90% of the states at the Fermi level have gaps of 0.025 to 0.037 meV, a spread of 39% of their mean. With a transition under 1 K, that spread is unsure, and isn't among the values.", "With an eighth of the points on the mesh for the Fermi surface, λ comes out within 1%, and the transition within 0.1 K. The full mesh's density of states is within 3% of the converged one. The phonons' own mesh wasn't refined. The phonons were calculated directly at none of the wavevectors that would double the primitive cell, so an instability there could be missed.", "The remaining notes are on the crystal's structure and ground state.", "Learned potentials relaxed some other structures of this formula and put them higher, and DFT didn't calculate them, so one may still be lower."]}, "run_times": {"this_property": ["r²SCAN single point, 2 runs (6 atoms): 7 s (96 k-points) and 20 s (864 k-points) on 4 vCPUs (Intel Xeon).", "r²SCAN relaxation (6 atoms, 320 k-points, 7 steps): 19 s on 4 vCPUs (Intel Xeon).", "r²SCAN relaxation (6 atoms, 864 k-points, 5 steps): 11 s on 16 vCPUs (Intel Xeon).", "r²SCAN DFPT electron–phonon coupling with its ground state, Boltzmann resistivity and Eliashberg equations (6 atoms, 6×6×6 k-mesh, 3×3×3 q-mesh, 18×18×18 fine k- and q-mesh): 4.3 min on 60 vCPUs (Intel Xeon).", "Together these used 4.4 vCPU-hours."]}}